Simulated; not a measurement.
{"series": "A free film of a compound in the phase monoclinic (P2₁/c) with (-111) faces, 6 layers of cations thick, in a 2×1 cell, at its crystal's own lattice, bare, doped with 1 × (2 Y for the host's cation and 1 O vacancy) in the cell", "what_changes": "the compound", "about": "These values are gathered from the members' own records, and the series may have further members that aren't given here. A pair of members is compared in the methods that have both. The methods disagree on it if two put it in opposite orders, each by more than any stated margin, and it's otherwise too close to tell if one is within that margin. Signs are counted likewise. A percentage is null where the mean size is within the margin. Agreement between methods doesn't show that they're right.", "quantities": [{"quantity": "the segregation energy from the middle to the top layer, in eV for each atom of the first-named dopant", "methods_and_checks": ["Single points, in VASP unless another code is named, on r²SCAN+rVV10 structures that the learned potential PET-MAD searched, at 0 K with static nuclei. One-shot HSE06 is HSE06's energy and levels on r²SCAN+rVV10's orbitals, without self-consistency. Each member is in the lowest form that was found to keep its phase and its dopants' depth, and their sites in those needn't be alike. r²SCAN+rVV10's segregation energies, against 4 estimated from annealed surfaces (Y in ZrO2 and Al2O3, Ca in MgO and Mg in Al2O3): 143% off on average (our mark is 50%), and 3 are too large in size; 4 of 4 have the right sign. This missed our marks. Their trends across dopants, and the solution energies, are unchecked. A search with twice the effort, from another seed, found a lower form, by over 0.05 eV a cell, in 3 of 35 of the dopants' depths that keep their phase. The largest gain was 1.05 eV a cell, or 70% of their mean solution energy."], "members": [{"member": "HfO2", "note": "Its record lists doubts. With the dopants in the second layer, the O vacancy has ended at or partly at the top face, so the values there include its own segregation.", "r²SCAN+rVV10": -1.35, "r²SCAN": -1.267, "PBEsol": -1.187, "LDA": -1.263, "one-shot HSE06": -1.192}, {"member": "ZrO2", "note": "Its record lists doubts. With the dopants in the second layer, the O vacancy has ended at or partly at the top face, so the values there include its own segregation.", "r²SCAN+rVV10": -1.127, "r²SCAN": -1.064, "PBEsol": -1.028, "LDA": -1.104, "one-shot HSE06": -1.044}, {"member": "Hf0.5Zr0.5O2", "note": "Its record lists doubts. With the dopants in the second layer, the O vacancy has ended at or partly at the top face, so the values there include its own segregation.", "r²SCAN+rVV10": -1.234, "r²SCAN": -1.154, "PBEsol": -1.095, "LDA": -1.175, "one-shot HSE06": -1.1}], "agreement": {"margin": 0.03, "all methods": {"on_each_member's_sign": {"agree": 3, "disagree": 0}, "on_each_pair's_order": {"agree": 3, "disagree": 0}}, "r²SCAN against r²SCAN+rVV10": {"on_each_member's_sign": {"agree": 3, "disagree": 0}, "on_each_pair's_order": {"agree": 3, "disagree": 0}, "mean_difference": 0.0753, "mean_absolute_difference_as_percent_of_the_mean_size": 6.1, "mean_absolute_difference_in_changes_between_members_as_percent_of_their_mean_size": 9.0}, "PBEsol against r²SCAN+rVV10": {"on_each_member's_sign": {"agree": 3, "disagree": 0}, "on_each_pair's_order": {"agree": 3, "disagree": 0}, "mean_difference": 0.134, "mean_absolute_difference_as_percent_of_the_mean_size": 10.8, "mean_absolute_difference_in_changes_between_members_as_percent_of_their_mean_size": 28.7}, "LDA against r²SCAN+rVV10": {"on_each_member's_sign": {"agree": 3, "disagree": 0}, "on_each_pair's_order": {"agree": 3, "disagree": 0}, "mean_difference": 0.0563, "mean_absolute_difference_as_percent_of_the_mean_size": 4.6, "mean_absolute_difference_in_changes_between_members_as_percent_of_their_mean_size": 28.7}, "one-shot HSE06 against r²SCAN+rVV10": {"on_each_member's_sign": {"agree": 3, "disagree": 0}, "on_each_pair's_order": {"agree": 3, "disagree": 0}, "mean_difference": 0.125, "mean_absolute_difference_as_percent_of_the_mean_size": 10.1, "mean_absolute_difference_in_changes_between_members_as_percent_of_their_mean_size": 33.6}}}, {"quantity": "the segregation energy from the middle to the second layer, in eV for each atom of the first-named dopant", "methods_and_checks": ["Single points, in VASP unless another code is named, on r²SCAN+rVV10 structures that the learned potential PET-MAD searched, at 0 K with static nuclei. One-shot HSE06 is HSE06's energy and levels on r²SCAN+rVV10's orbitals, without self-consistency. Each member is in the lowest form that was found to keep its phase and its dopants' depth, and their sites in those needn't be alike. r²SCAN+rVV10's segregation energies, against 4 estimated from annealed surfaces (Y in ZrO2 and Al2O3, Ca in MgO and Mg in Al2O3): 143% off on average (our mark is 50%), and 3 are too large in size; 4 of 4 have the right sign. This missed our marks. Their trends across dopants, and the solution energies, are unchecked. A search with twice the effort, from another seed, found a lower form, by over 0.05 eV a cell, in 3 of 35 of the dopants' depths that keep their phase. The largest gain was 1.05 eV a cell, or 70% of their mean solution energy."], "members": [{"member": "HfO2", "note": "Its record lists doubts. With the dopants in the second layer, the O vacancy has ended at or partly at the top face, so the values there include its own segregation.", "r²SCAN+rVV10": -0.313, "r²SCAN": -0.259, "PBEsol": -0.251, "LDA": -0.304, "one-shot HSE06": -0.242}, {"member": "ZrO2", "note": "Its record lists doubts. With the dopants in the second layer, the O vacancy has ended at or partly at the top face, so the values there include its own segregation.", "r²SCAN+rVV10": -0.344, "r²SCAN": -0.298, "PBEsol": -0.284, "LDA": -0.34, "one-shot HSE06": -0.288}, {"member": "Hf0.5Zr0.5O2", "note": "Its record lists doubts. With the dopants in the second layer, the O vacancy has ended at or partly at the top face, so the values there include its own segregation.", "r²SCAN+rVV10": -0.344, "r²SCAN": -0.288, "PBEsol": -0.272, "LDA": -0.338, "one-shot HSE06": -0.268}], "agreement": {"margin": 0.03, "all methods": {"on_each_member's_sign": {"agree": 3, "disagree": 0}, "on_each_pair's_order": {"agree": 1, "disagree": 0, "too_close_to_tell": 2}}, "r²SCAN against r²SCAN+rVV10": {"on_each_member's_sign": {"agree": 3, "disagree": 0}, "on_each_pair's_order": {"agree": 1, "disagree": 0, "too_close_to_tell": 2}, "mean_difference": 0.052, "mean_absolute_difference_as_percent_of_the_mean_size": 15.6, "mean_absolute_difference_in_changes_between_members_as_percent_of_their_mean_size": null}, "PBEsol against r²SCAN+rVV10": {"on_each_member's_sign": {"agree": 3, "disagree": 0}, "on_each_pair's_order": {"agree": 1, "disagree": 0, "too_close_to_tell": 2}, "mean_difference": 0.0647, "mean_absolute_difference_as_percent_of_the_mean_size": 19.4, "mean_absolute_difference_in_changes_between_members_as_percent_of_their_mean_size": null}, "LDA against r²SCAN+rVV10": {"on_each_member's_sign": {"agree": 3, "disagree": 0}, "on_each_pair's_order": {"agree": 2, "disagree": 0, "too_close_to_tell": 1}, "mean_difference": 0.00633, "mean_absolute_difference_as_percent_of_the_mean_size": 1.9, "mean_absolute_difference_in_changes_between_members_as_percent_of_their_mean_size": null}, "one-shot HSE06 against r²SCAN+rVV10": {"on_each_member's_sign": {"agree": 3, "disagree": 0}, "on_each_pair's_order": {"agree": 1, "disagree": 0, "too_close_to_tell": 2}, "mean_difference": 0.0677, "mean_absolute_difference_as_percent_of_the_mean_size": 20.3, "mean_absolute_difference_in_changes_between_members_as_percent_of_their_mean_size": null}}}, {"quantity": "the segregation energy from the second to the top layer, in eV for each atom of the first-named dopant", "methods_and_checks": ["Single points, in VASP unless another code is named, on r²SCAN+rVV10 structures that the learned potential PET-MAD searched, at 0 K with static nuclei. One-shot HSE06 is HSE06's energy and levels on r²SCAN+rVV10's orbitals, without self-consistency. Each member is in the lowest form that was found to keep its phase and its dopants' depth, and their sites in those needn't be alike. r²SCAN+rVV10's segregation energies, against 4 estimated from annealed surfaces (Y in ZrO2 and Al2O3, Ca in MgO and Mg in Al2O3): 143% off on average (our mark is 50%), and 3 are too large in size; 4 of 4 have the right sign. This missed our marks. Their trends across dopants, and the solution energies, are unchecked. A search with twice the effort, from another seed, found a lower form, by over 0.05 eV a cell, in 3 of 35 of the dopants' depths that keep their phase. The largest gain was 1.05 eV a cell, or 70% of their mean solution energy."], "members": [{"member": "HfO2", "note": "Its record lists doubts. With the dopants in the second layer, the O vacancy has ended at or partly at the top face, so the values there include its own segregation.", "r²SCAN+rVV10": -1.037, "r²SCAN": -1.008, "PBEsol": -0.936, "LDA": -0.959, "one-shot HSE06": -0.95}, {"member": "ZrO2", "note": "Its record lists doubts. With the dopants in the second layer, the O vacancy has ended at or partly at the top face, so the values there include its own segregation.", "r²SCAN+rVV10": -0.782, "r²SCAN": -0.766, "PBEsol": -0.744, "LDA": -0.764, "one-shot HSE06": -0.757}, {"member": "Hf0.5Zr0.5O2", "note": "Its record lists doubts. With the dopants in the second layer, the O vacancy has ended at or partly at the top face, so the values there include its own segregation.", "r²SCAN+rVV10": -0.89, "r²SCAN": -0.865, "PBEsol": -0.823, "LDA": -0.837, "one-shot HSE06": -0.832}], "agreement": {"margin": 0.03, "all methods": {"on_each_member's_sign": {"agree": 3, "disagree": 0}, "on_each_pair's_order": {"agree": 3, "disagree": 0}}, "r²SCAN against r²SCAN+rVV10": {"on_each_member's_sign": {"agree": 3, "disagree": 0}, "on_each_pair's_order": {"agree": 3, "disagree": 0}, "mean_difference": 0.0233, "mean_absolute_difference_as_percent_of_the_mean_size": 2.6, "mean_absolute_difference_in_changes_between_members_as_percent_of_their_mean_size": 5.1}, "PBEsol against r²SCAN+rVV10": {"on_each_member's_sign": {"agree": 3, "disagree": 0}, "on_each_pair's_order": {"agree": 3, "disagree": 0}, "mean_difference": 0.0687, "mean_absolute_difference_as_percent_of_the_mean_size": 7.6, "mean_absolute_difference_in_changes_between_members_as_percent_of_their_mean_size": 24.7}, "LDA against r²SCAN+rVV10": {"on_each_member's_sign": {"agree": 3, "disagree": 0}, "on_each_pair's_order": {"agree": 3, "disagree": 0}, "mean_difference": 0.0497, "mean_absolute_difference_as_percent_of_the_mean_size": 5.5, "mean_absolute_difference_in_changes_between_members_as_percent_of_their_mean_size": 23.5}, "one-shot HSE06 against r²SCAN+rVV10": {"on_each_member's_sign": {"agree": 3, "disagree": 0}, "on_each_pair's_order": {"agree": 3, "disagree": 0}, "mean_difference": 0.0567, "mean_absolute_difference_as_percent_of_the_mean_size": 6.3, "mean_absolute_difference_in_changes_between_members_as_percent_of_their_mean_size": 24.3}}}, {"quantity": "the solution energy in the middle, against the dopants' and the host's own compounds, in eV for each atom of the first-named dopant", "methods_and_checks": ["Single points, in VASP unless another code is named, on r²SCAN+rVV10 structures that the learned potential PET-MAD searched, at 0 K with static nuclei. One-shot HSE06 is HSE06's energy and levels on r²SCAN+rVV10's orbitals, without self-consistency. Each member is in the lowest form that was found to keep its phase and its dopants' depth, and their sites in those needn't be alike. r²SCAN+rVV10's segregation energies, against 4 estimated from annealed surfaces (Y in ZrO2 and Al2O3, Ca in MgO and Mg in Al2O3): 143% off on average (our mark is 50%), and 3 are too large in size; 4 of 4 have the right sign. This missed our marks. Their trends across dopants, and the solution energies, are unchecked. A search with twice the effort, from another seed, found a lower form, by over 0.05 eV a cell, in 3 of 35 of the dopants' depths that keep their phase. The largest gain was 1.05 eV a cell, or 70% of their mean solution energy."], "members": [{"member": "HfO2", "note": "Its record lists doubts. With the dopants in the second layer, the O vacancy has ended at or partly at the top face, so the values there include its own segregation.", "r²SCAN+rVV10": 0.867, "r²SCAN": 0.838, "PBEsol": 0.765, "LDA": 0.744, "one-shot HSE06": 0.773}, {"member": "ZrO2", "note": "Its record lists doubts. With the dopants in the second layer, the O vacancy has ended at or partly at the top face, so the values there include its own segregation.", "r²SCAN+rVV10": 0.752, "r²SCAN": 0.725, "PBEsol": 0.662, "LDA": 0.66, "one-shot HSE06": 0.666}, {"member": "Hf0.5Zr0.5O2", "note": "Its record lists doubts. With the dopants in the second layer, the O vacancy has ended at or partly at the top face, so the values there include its own segregation.", "r²SCAN+rVV10": 0.797, "r²SCAN": 0.771, "PBEsol": 0.697, "LDA": 0.687, "one-shot HSE06": 0.714}], "agreement": {"margin": 0.03, "all methods": {"on_each_member's_sign": {"agree": 3, "disagree": 0}, "on_each_pair's_order": {"agree": 2, "disagree": 0, "too_close_to_tell": 1}}, "r²SCAN against r²SCAN+rVV10": {"on_each_member's_sign": {"agree": 3, "disagree": 0}, "on_each_pair's_order": {"agree": 3, "disagree": 0}, "mean_difference": -0.0273, "mean_absolute_difference_as_percent_of_the_mean_size": 3.4, "mean_absolute_difference_in_changes_between_members_as_percent_of_their_mean_size": 2.6}, "PBEsol against r²SCAN+rVV10": {"on_each_member's_sign": {"agree": 3, "disagree": 0}, "on_each_pair's_order": {"agree": 3, "disagree": 0}, "mean_difference": -0.0973, "mean_absolute_difference_as_percent_of_the_mean_size": 12.1, "mean_absolute_difference_in_changes_between_members_as_percent_of_their_mean_size": 10.4}, "LDA against r²SCAN+rVV10": {"on_each_member's_sign": {"agree": 3, "disagree": 0}, "on_each_pair's_order": {"agree": 2, "disagree": 0, "too_close_to_tell": 1}, "mean_difference": -0.108, "mean_absolute_difference_as_percent_of_the_mean_size": 13.5, "mean_absolute_difference_in_changes_between_members_as_percent_of_their_mean_size": 27.0}, "one-shot HSE06 against r²SCAN+rVV10": {"on_each_member's_sign": {"agree": 3, "disagree": 0}, "on_each_pair's_order": {"agree": 3, "disagree": 0}, "mean_difference": -0.0877, "mean_absolute_difference_as_percent_of_the_mean_size": 10.9, "mean_absolute_difference_in_changes_between_members_as_percent_of_their_mean_size": 9.6}}}, {"quantity": "the solution energy in the top layer, against the dopants' and the host's own compounds, in eV for each atom of the first-named dopant", "methods_and_checks": ["Single points, in VASP unless another code is named, on r²SCAN+rVV10 structures that the learned potential PET-MAD searched, at 0 K with static nuclei. One-shot HSE06 is HSE06's energy and levels on r²SCAN+rVV10's orbitals, without self-consistency. Each member is in the lowest form that was found to keep its phase and its dopants' depth, and their sites in those needn't be alike. r²SCAN+rVV10's segregation energies, against 4 estimated from annealed surfaces (Y in ZrO2 and Al2O3, Ca in MgO and Mg in Al2O3): 143% off on average (our mark is 50%), and 3 are too large in size; 4 of 4 have the right sign. This missed our marks. Their trends across dopants, and the solution energies, are unchecked. A search with twice the effort, from another seed, found a lower form, by over 0.05 eV a cell, in 3 of 35 of the dopants' depths that keep their phase. The largest gain was 1.05 eV a cell, or 70% of their mean solution energy."], "members": [{"member": "HfO2", "note": "Its record lists doubts. With the dopants in the second layer, the O vacancy has ended at or partly at the top face, so the values there include its own segregation.", "r²SCAN+rVV10": -0.483, "r²SCAN": -0.429, "PBEsol": -0.421, "LDA": -0.519, "one-shot HSE06": -0.419}, {"member": "ZrO2", "note": "Its record lists doubts. With the dopants in the second layer, the O vacancy has ended at or partly at the top face, so the values there include its own segregation.", "r²SCAN+rVV10": -0.375, "r²SCAN": -0.34, "PBEsol": -0.367, "LDA": -0.444, "one-shot HSE06": -0.378}, {"member": "Hf0.5Zr0.5O2", "note": "Its record lists doubts. With the dopants in the second layer, the O vacancy has ended at or partly at the top face, so the values there include its own segregation.", "r²SCAN+rVV10": -0.437, "r²SCAN": -0.383, "PBEsol": -0.398, "LDA": -0.488, "one-shot HSE06": -0.386}], "agreement": {"margin": 0.03, "all methods": {"on_each_member's_sign": {"agree": 3, "disagree": 0}, "on_each_pair's_order": {"agree": 1, "disagree": 0, "too_close_to_tell": 2}}, "r²SCAN against r²SCAN+rVV10": {"on_each_member's_sign": {"agree": 3, "disagree": 0}, "on_each_pair's_order": {"agree": 3, "disagree": 0}, "mean_difference": 0.0477, "mean_absolute_difference_as_percent_of_the_mean_size": 11.0, "mean_absolute_difference_in_changes_between_members_as_percent_of_their_mean_size": 17.6}, "PBEsol against r²SCAN+rVV10": {"on_each_member's_sign": {"agree": 3, "disagree": 0}, "on_each_pair's_order": {"agree": 2, "disagree": 0, "too_close_to_tell": 1}, "mean_difference": 0.0363, "mean_absolute_difference_as_percent_of_the_mean_size": 8.4, "mean_absolute_difference_in_changes_between_members_as_percent_of_their_mean_size": 50.0}, "LDA against r²SCAN+rVV10": {"on_each_member's_sign": {"agree": 3, "disagree": 0}, "on_each_pair's_order": {"agree": 3, "disagree": 0}, "mean_difference": -0.052, "mean_absolute_difference_as_percent_of_the_mean_size": 12.0, "mean_absolute_difference_in_changes_between_members_as_percent_of_their_mean_size": 30.6}, "one-shot HSE06 against r²SCAN+rVV10": {"on_each_member's_sign": {"agree": 3, "disagree": 0}, "on_each_pair's_order": {"agree": 2, "disagree": 0, "too_close_to_tell": 1}, "mean_difference": 0.0373, "mean_absolute_difference_as_percent_of_the_mean_size": 9.1, "mean_absolute_difference_in_changes_between_members_as_percent_of_their_mean_size": 62.0}}}, {"quantity": "the change in the top's vacuum level over the bottom's, with the dopants in the top layer, in eV", "methods_and_checks": ["Single points, in VASP unless another code is named, on r²SCAN+rVV10 structures that the learned potential PET-MAD searched, at 0 K with static nuclei. One-shot HSE06 is HSE06's energy and levels on r²SCAN+rVV10's orbitals, without self-consistency. Each member is in the lowest form that was found to keep its phase and its dopants' depth, and their sites in those needn't be alike. It hasn't been checked against measurements. A search with twice the effort, from another seed, found a lower form, by over 0.05 eV a cell, in 3 of 35 of the dopants' depths that keep their phase. The largest gain was 1.05 eV a cell, or 70% of their mean solution energy. A doped film often has several nearly tied forms, and which is lowest can change the vacuum's step by 1 eV, or as much as its whole size."], "members": [{"member": "HfO2", "note": "Its record lists doubts. With the dopants in the second layer, the O vacancy has ended at or partly at the top face, so the values there include its own segregation.", "r²SCAN+rVV10": -0.54, "r²SCAN": -0.54, "PBEsol": -0.52, "LDA": -0.52}, {"member": "ZrO2", "note": "Its record lists doubts. With the dopants in the second layer, the O vacancy has ended at or partly at the top face, so the values there include its own segregation.", "r²SCAN+rVV10": -0.49, "r²SCAN": -0.49, "PBEsol": -0.47, "LDA": -0.47}, {"member": "Hf0.5Zr0.5O2", "note": "Its record lists doubts. With the dopants in the second layer, the O vacancy has ended at or partly at the top face, so the values there include its own segregation.", "r²SCAN+rVV10": -0.53, "r²SCAN": -0.53, "PBEsol": -0.51, "LDA": -0.51}], "agreement": {"margin": 0.05, "all methods": {"on_each_member's_sign": {"agree": 3, "disagree": 0}, "on_each_pair's_order": {"agree": 0, "disagree": 0, "too_close_to_tell": 3}}, "r²SCAN against r²SCAN+rVV10": {"on_each_member's_sign": {"agree": 3, "disagree": 0}, "on_each_pair's_order": {"agree": 0, "disagree": 0, "too_close_to_tell": 3}, "mean_difference": 0.0, "mean_absolute_difference_as_percent_of_the_mean_size": 0.0, "mean_absolute_difference_in_changes_between_members_as_percent_of_their_mean_size": null}, "PBEsol against r²SCAN+rVV10": {"on_each_member's_sign": {"agree": 3, "disagree": 0}, "on_each_pair's_order": {"agree": 0, "disagree": 0, "too_close_to_tell": 3}, "mean_difference": 0.02, "mean_absolute_difference_as_percent_of_the_mean_size": 3.8, "mean_absolute_difference_in_changes_between_members_as_percent_of_their_mean_size": null}, "LDA against r²SCAN+rVV10": {"on_each_member's_sign": {"agree": 3, "disagree": 0}, "on_each_pair's_order": {"agree": 0, "disagree": 0, "too_close_to_tell": 3}, "mean_difference": 0.02, "mean_absolute_difference_as_percent_of_the_mean_size": 3.8, "mean_absolute_difference_in_changes_between_members_as_percent_of_their_mean_size": null}}}]}